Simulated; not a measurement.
{"formula": "Ca2SiO4", "space_group": "P2_1/c", "property": "Bader charges", "method": {"name": "r²SCAN, with Bader's analysis of the density", "program": "our DFT code", "known_error": "In our tests on over 100 crystals, our DFT code's and VASP's mean charges of an element differed by 0.01 e in the median, and by about 0.3 e at most, in perchlorates, where our DFT code's match a calculation with all the electrons."}, "notes": ["A Bader charge is not an oxidation state: in a salt it's usually smaller, and in an alloy it also counts how the atoms share the space.", "Our own script averages the atoms' charges, and gives any maximum of the density on a bond between two like atoms of a non-metal or metalloid to those atoms.", "The remaining notes are on the crystal's structure and ground state.", "A real form can lie above another if it is made at high pressure or temperature. DFT can also misrank two forms, as r²SCAN puts rutile above anatase, and hcp Co above bcc.", "The gap in r²SCAN is typically 20 to 30% too narrow, by our tests."], "values": {"mean_charges_e": {"Ca": 1.62, "Si": 3.29, "O": -1.63}, "mean_basin_volumes_Å3": {"Ca": 12.4, "Si": 2.8, "O": 17.7}}, "structure": {"cell": {"a": 8.336, "b": 9.636, "c": 9.965, "beta": 97.06}, "sites": [["Ca", "4e", 0.1234, 0.0491, 0.2904], ["Ca", "4e", 0.1716, 0.0788, 0.9284], ["Ca", "4e", 0.3206, 0.0745, 0.5965], ["Ca", "4e", 0.3996, 0.7171, 0.5624], ["Si", "4e", 0.0199, 0.7042, 0.9299], ["Si", "4e", 0.4519, 0.0691, 0.1934], ["O", "4e", 0.0659, 0.1217, 0.7042], ["O", "4e", 0.0393, 0.6304, 0.4019], ["O", "4e", 0.1136, 0.1926, 0.4627], ["O", "4e", 0.1912, 0.6275, -0.0174], ["O", "4e", 0.2868, -0.0139, 0.1337], ["O", "4e", 0.4006, 0.0355, 0.8308], ["O", "4e", 0.4508, 0.0905, 0.3572], ["O", "4e", 0.4611, 0.217, 0.1172]], "relaxed_in": "r²SCAN", "starting_structure": "a measured one from the Crystallography Open Database"}, "ground_state": {"method": "r²SCAN", "program": "our DFT code", "energy_above_hull_meV_per_atom": 16, "magnetic_order": "none"}, "notes_on_the_results": {"notes": ["The remaining notes are on the crystal's structure and ground state.", "The crystal lies 16 meV per atom above another structure of this formula, a measured one (COD 9014595) in space group Pnma."]}, "run_times": {"this_property": ["Our DFT code, r²SCAN single point with Bader charges (56 atoms, 54 k-points): 38 s on 16 vCPUs (AMD EPYC)."]}}